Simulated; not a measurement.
{"formula": "Sc2PtZn16", "space_group": "R3m", "property": "orbital make-up of the electronic states", "method": {"name": "r²SCAN, with Löwdin's projections of the states", "program": "our DFT code", "known_error": "In our tests on 61 crystals, our DFT code and VASP agreed within 0.05 eV on a centre and 1 point on a share nine times in ten, but another choice of orbitals often changes a share by 10 to 60% of itself, and typically moves a centre by 0.1 eV, or by 0.3 for an early metal's d and 0.7 for a metal's p."}, "notes": ["Our DFT code projects the states on free atoms' orbitals, made orthogonal by Löwdin's method, and our own script averages over energy, so counts and shares are approximate.", "A shell's centre is the mean energy of the middle 80% of its filled states, over all its element's atoms, and its marks are the means around their 10% and 90% points. Its count includes its share of the bonds, so a formally empty shell has one too.", "In our tests against measurement (in arXiv:1505.05245 and arXiv:2007.11150), r²SCAN put the d states of Zn and Cd 1.6 to 3.2 eV too high.", "Energies are from the Fermi level, and states are counted down to −12 eV, or −17 for Sc 3d and Zn 3d. A shell may have gaps between its marks, so its centre is a mean and needn't be a level. Weight in a distant band can pull a mark far out, and the centre too.", "Densities of states are of both spins, and are converged to about 5%, except beside narrow peaks and in dips. Those at the Fermi level are averaged over about 0.1 eV, so beside a steep edge they take in its tail.", "The d shell of Sc is wide enough to take in part of the neighbours' states, so its weight in the filled states and at the Fermi level can be too high.", "These states are calculated without spin–orbit coupling, which would split Pt 5d."], "caution": "Some of these results are doubtful; see the notes after them.", "values": {"filled_shells": {"Sc 3d": {"electrons_per_atom": 2.3, "centre_eV": -1.58, "lower_mark_eV": -5.6, "upper_mark_eV": -0.2}, "Pt 5d": {"electrons_per_atom": 9.3, "centre_eV": -3.43, "lower_mark_eV": -5.8, "upper_mark_eV": -1.9}, "Zn 3d": {"electrons_per_atom": 10.0, "centre_eV": -7.78, "lower_mark_eV": -8.5, "upper_mark_eV": -7.2}}, "states_at_the_fermi_level_per_eV_per_atom": 0.33, "mean_states_per_eV_per_atom_in_ranges_from_the_fermi_level": {"−1.5 to 0 eV": 0.35, "−0.3 to 0 eV": 0.37, "0 to 0.3 eV": 0.27, "0 to 1.5 eV": 0.26}, "shares_at_the_fermi_level_percent": {"Sc 3d": 37, "Pt 5d": 3, "Zn 3d": 2, "the rest": 58}, "states_at_the_fermi_level_per_eV_per_atom_of_its_element": {"Sc 3d": 1.17, "Pt 5d": 0.22, "Zn 3d": 0.008}}, "structure": {"cell": {"a": 8.734, "c": 12.868}, "sites": [["Sc", "3a", 0, 0, 0], ["Sc", "3a", 0, 0, 0.3356], ["Pt", "3a", 0, 0, 0.5642], ["Zn", "3a", 0, 0, 0.7681], ["Zn", "9b", 0.1635, 0.8365, 0.1487], ["Zn", "9b", 0.1667, 0.8333, 0.4981], ["Zn", "9b", 0.1738, 0.8262, 0.8473], ["Zn", "18c", 0.0363, 0.3689, 0.3305]], "relaxed_in": "r²SCAN", "starting_structure": "a calculated one from the Alexandria database"}, "ground_state": {"method": "r²SCAN", "program": "our DFT code", "energy_above_hull_meV_per_atom": 14, "magnetic_order": "none"}, "notes_on_the_results": {"notes": ["Within 1.5 eV of the Fermi level the density of states, per eV and atom and averaged over about 0.1 eV, is highest (0.41) at −1.30 eV. Within 1.5 eV of the Fermi level it is lowest (0.22) at +0.60 eV.", "The rest of the states lies in shells that aren't named, such as most elements' outer s, or in no orbital, as between the atoms. At the Fermi level it is so large that the named shells are a poor description. Most metals' empty p shells aren't projected on, so their neighbours' counts and shares take in part of that weight."]}, "run_times": {"this_property": ["Our DFT code, r²SCAN single point with density of states (19 atoms, 6×6×6 k-mesh, 10×10×10 k-mesh for the density of states): 89 s on 16 vCPUs (Intel Xeon)."]}}